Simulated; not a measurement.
{"formula": "La2CuRuO6", "space_group": "P-1", "property": "Mössbauer parameters", "of": {"nucleus": "99Ru"}, "method": {"name": "r²SCAN", "program": "dft", "known_error": "In our tests its isomer shifts missed 11 measured ones by 0.06 mm/s on average, of a range of 1.9."}, "notes": ["The parameters are for atoms at rest. Velocities are for the γ ray of 89.4 keV. They are calculated without the U, on the structure and in the magnetic order that r²SCAN+U gave. The coupling is eQVzz, for the excited level's tabulated quadrupole moment Q of +231 mb (Stone, IAEA, INDC(NDS)-0833, 2021).", "The hyperfine field rests on the calculated magnetic order, leaves out its orbital and dipolar parts, which can be as large, and isn't given as a value. In our tests on two oxides, with parallel spins, it was 0.9 and 2.9 times the measured one.", "The isomer shift is against Ru metal, from the density at the nucleus by a straight line that is fitted to the measured shifts of 11 sites. Four of those are complex ions, which we calculated in salts of our own choice. We haven't compared this nucleus's calculated couplings with measured ones.", "The gradients are those of the magnetic state, whose order, uneven filling of the orbitals or slight distortion can give a site a gradient or an asymmetry that the structure's symmetry forbids.", "The gradient at Ru depends on how its open d shell is filled, which spin–orbit coupling, left out here, can change. In our tests on four salts of Fe with nearly degenerate d orbitals, the splittings were mostly 1.6 to 3 times too large.", "The remaining notes are on the crystal's structure and ground state.", "r²SCAN+U can choose the wrong magnetic order, or give one to a crystal that really has none.", "Where Cu is beyond divalent, the gap and the moments can be false: r²SCAN with a U gave both to LaCuO₃, whose films are paramagnetic metals (Wang et al., arXiv:2504.07369, 2025)."], "caution": "The crystal's structure or ground state is in some doubt; see the notes after the results.", "values": {"sites": {"Ru": {"isomer_shift_mm_per_s": -0.22, "quadrupole_coupling_mm_per_s": 0.92, "Vzz_1e21_V_per_m2": 11.8, "asymmetry": 0.23, "Vzz_axis": "at 16° to its shortest bond (to O)", "contact_hyperfine_field_T": null}}}, "structure": {"cell": {"a": 5.396, "b": 5.53, "c": 5.633, "alpha": 119.3, "beta": 116.95, "gamma": 90.16}, "sites": [["La", "2i", 0.2485, 0.7403, 0.5009], ["Cu", "1a", 0, 0, 0], ["Ru", "1e", 0.5, 0.5, 0], ["O", "2i", 0.1786, 0.6809, 0.8906], ["O", "2i", 0.2669, 0.1769, 0.5336], ["O", "2i", 0.3212, 0.2922, 0.1065]], "relaxed_in": "r²SCAN+U (U = 3 eV on Cu)", "starting_structure": "a calculated one from the Alexandria database"}, "ground_state": {"method": "r²SCAN+U", "program": "dft", "energy_above_hull_meV_per_atom": 34, "magnetic_order": "antiferromagnetic"}, "notes_on_the_results": {"notes": ["At Ru the calculation gives a contact hyperfine field of size 36.5 T.", "By Löwdin's projections, Ru's d orbitals hold 6.20 electrons, and dxy + dx²−y² − (dxz + dyz)/2 − dz² is +0.49, with z along the axis of Vzz. These counts move charge from anions to cations, so they compare only between sites with like neighbours, and to about 0.03 electron. A positive imbalance makes Vzz more positive, but uneven p orbitals, which aren't counted, often outweigh it.", "The remaining notes are on the crystal's structure and ground state.", "The crystal's relaxation began in space group C2/m with 10 atoms in the primitive cell, and didn't keep that symmetry.", "Against the structure on which the magnetic orders were first compared, the lowest one's relaxation strains the crystal by up to 1.9% and shifts atoms by up to 0.12 Å.", "The electrons with a U may settle in several states, and this is the lowest that a search found in this cell.", "The crystal has moments on Ru, which has no U, and in our tests on such compounds the gap in r²SCAN+U was typically a third of HSE06's.", "The ground state leaves out spin–orbit coupling, which is strong on Ru, and can change or remove the moments, and with them the order and any gap."]}, "run_times": {"this_property": ["r²SCAN single point, 3 runs (20 atoms, spin-polarised): from 27 s (36 k-points) to 77 s (168 k-points) on 16 vCPUs (AMD EPYC), summing to 2.9 min.", "r²SCAN single point with electric field gradients (20 atoms, 168 k-points, spin-polarised): 63 s on 16 vCPUs (AMD EPYC).", "Together these used 63 vCPU-minutes."]}}